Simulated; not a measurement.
{"formula": "LiCrAsO", "space_group": "Pmma", "property": "orbital make-up of the electronic states", "method": {"name": "r²SCAN, with Löwdin's projections of the states", "program": "our DFT code", "known_error": "In our tests on 61 crystals, our DFT code and VASP agreed within 0.05 eV on a centre and 1 point on a share nine times in ten, but another choice of orbitals often changes a share by 10 to 60% of itself, and typically moves a centre by 0.1 eV, or by 0.3 for an early metal's d and 0.7 for a metal's p."}, "notes": ["Our DFT code projects the states on free atoms' orbitals, made orthogonal by Löwdin's method, and our own script averages over energy, so counts and shares are approximate.", "A shell's centre is the mean energy of the middle 80% of its filled states, over all its element's atoms, and its marks are the means around their 10% and 90% points. Its count includes its share of the bonds, so a formally empty shell has one too.", "What a shell has below the lowest energy that is counted, as in the 2s bands of N, O and F, is left out, so its count can be short.", "Energies are from the Fermi level, and states are counted down to −12 eV, or −17 for As 4s. A shell may have gaps between its marks, so its centre is a mean and needn't be a level. Weight in a distant band can pull a mark far out, and the centre too.", "Densities of states are of both spins, and are converged to about 5%, except beside narrow peaks and in dips. Those at the Fermi level are averaged over about 0.1 eV, so beside a steep edge they take in its tail.", "The rest of the states lies in shells that aren't named, such as most elements' outer s, or in no orbital, as between the atoms. Most metals' empty p shells aren't projected on, so their neighbours' counts and shares take in part of that weight.", "The remaining notes are on the crystal's structure and ground state.", "r²SCAN can give a metal moments that are too large, or that the real one lacks, and can choose the wrong order."], "caution": "The crystal's structure or ground state is in some doubt; see the notes after the results.", "values": {"filled_shells": {"Cr 3d": {"electrons_per_atom": 4.7, "centre_eV": -2.5, "lower_mark_eV": -5.4, "upper_mark_eV": -0.7}, "As 4s": {"electrons_per_atom": 1.7, "centre_eV": -10.72, "lower_mark_eV": -11.6, "upper_mark_eV": -6.4}, "As 4p": {"electrons_per_atom": 3.7, "centre_eV": -2.54, "lower_mark_eV": -4.9, "upper_mark_eV": -0.9}, "O 2p": {"electrons_per_atom": 5.1, "centre_eV": -3.91, "lower_mark_eV": -5.3, "upper_mark_eV": -1.3}}, "states_at_the_fermi_level_per_eV_per_atom": 0.1, "mean_states_per_eV_per_atom_in_ranges_from_the_fermi_level": {"−1.5 to 0 eV": 0.57, "−0.3 to 0 eV": 0.26, "0 to 0.3 eV": 0.23, "0 to 1.5 eV": 0.27}, "shares_at_the_fermi_level_percent": {"Cr 3d": 57, "As 4p": 20, "O 2p": 18, "As 4s": 1, "the rest": 4}, "states_at_the_fermi_level_per_eV_per_atom_of_its_element": {"Cr 3d": 0.23, "As 4s": 0.003, "As 4p": 0.079, "O 2p": 0.073}}, "structure": {"cell": {"a": 5.524, "b": 3.239, "c": 6.329}, "sites": [["Li", "2e", 0.25, 0, 0.3531], ["Cr", "2b", 0, 0.5, 0], ["As", "2e", 0.25, 0, 0.7812], ["O", "2f", 0.25, 0.5, 0.2106]], "relaxed_in": "r²SCAN", "starting_structure": "a calculated one from the Open Quantum Materials Database"}, "ground_state": {"method": "r²SCAN", "program": "our DFT code", "energy_above_hull_meV_per_atom": 220, "magnetic_order": "ferromagnetic", "kind_of_order_is_decided_in_this_method": false}, "notes_on_the_results": {"notes": ["Within 1.5 eV of the Fermi level the density of states, per eV and atom and averaged over about 0.1 eV, is highest (0.85) at −1.20 eV. Within 1.5 eV of the Fermi level it is lowest (0.10) at the Fermi level.", "The remaining notes are on the crystal's structure and ground state.", "The magnetic order is undecided, since the lowest states are too close to rank with confidence.", "The ground state's bands, in r²SCAN, touch or overlap only slightly, and that functional can close a real gap."]}, "run_times": {"this_property": ["Our DFT code, r²SCAN single point with density of states (8 atoms, 462 k-points, 2,640-point k-mesh for the density of states, spin-polarised): 47 s on 16 vCPUs (Intel Xeon)."]}}